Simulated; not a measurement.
{"film": "fluorosilicate glass (SiOF) with 7% F", "gas": "NH₃", "bond": "Si–F", "reaction": "Si–F + NH₃ → Si–NH₂ + HF", "method": "Plane-wave PAW DFT in VASP 6.6.1, at Γ, in fixed periodic cells with one molecule and no spin. The learned potential PET-MAD, with D3(BJ), proposed paths from each bond's roomiest sides, chose the bonds that DFT repeats, and chose the optimiser's steps. r²SCAN+rVV10 converged every minimum and saddle on its own forces at 400 eV, and relaxed down both sides of each saddle. Vibrations, and the energies that an outcome or a doubt quotes, are also at those settings. The other energies are single points at those structures, at 600 eV and with harder PAW datasets for most non-metals, in r²SCAN+rVV10, r²SCAN, rev-vdW-DF2 and PBE0-D3(BJ), of which the last three may prefer other structures. The top and the products were also tried as a triplet and with opposed spins, in r²SCAN+rVV10.", "cells": "The film is modelled by 5 periodic cells, with no surface, which were chosen from 12 for a low energy and a wide gap. Each was built from chosen groups, with no dangling bond, by Wooten, Winer and Weaire's bond switching on our own rough springs, at a chosen 2.1 g/cm³, so its chemistry is assumed, and a deposited film has more defects. The learned potential PET-MAD-S 1.6 then relaxed each, with or without a brief anneal, and kept whichever of 50 or more local disturbances lowered it, and r²SCAN+rVV10 relaxed it to zero stress. This record uses 5 of them, with their atoms relaxed again in VASP.", "atoms_in_a_cell": {"Si": 36, "F": 8, "O": 68}, "check_against_measurements": "These reactions missed our check against the literature, which is thin, and covers only H₂O and H₂ at Si–O, Ge–O, Si–Si and Si–N. With zero-point energies, r²SCAN+rVV10's lowest energies of reaction were 0.5 to 1.6 eV under four measured enthalpies, in silica, a sodium silicate and amorphous silicon, with one sign right. That mean error of 1.1 eV, or 530% of their size, misses both our first mark of 35% and the looser 0.3 eV that replaced it. Looking afterwards, we found each measured value between our lowest and typical ones, so these quickly made cells' most strained bonds are probably weaker than those that such measurements see. Only two of three measured orders were right, as H₂ came out harder to free from silicon than from its nitride. Two barriers met their mark of 25% on average, which says little: H₂'s release from silicon was 36% too high, and SiO₂'s typical barrier for H₂O matched a value that a model only extrapolates from the growth of cracks.", "known_errors": "In 14 such reactions of small molecules, all four functionals put the top too low against CCSD(T), by 0.16 to 0.23 eV on average (12 to 18%). So their agreement doesn't bound the error, and a rate may be 10³ to 10⁴ times too high at 25 °C, though tunnelling would raise the true one. Their energies of reaction were 0.03 to 0.05 eV off (4 to 8%). At 26 bonds in films, none of them a sulphide or selenide, our second DFT code agreed in r²SCAN+rVV10 to about 0.01 eV (1 to 2%). So did a 2×2×2 mesh, but for In₂O₃ and silicon's Si–Si, where it was 0.05 to 0.08 eV higher (3 to 13%). The search can miss the molecule's lowest pose near a bond, which leaves a barrier too low. The rest is by the learned potential. In a cell twice as wide, tops moved by 0.05 eV on average (3%) and products by 0.08 eV (13%), mostly down. The choice of random bonds leaves a typical value unsure by about 0.2 eV (11% of a top, and 27% of an energy of reaction), and a lowest value depends on these cells' few most strained bonds. In eight cases of silicon's compounds with no metal, a search with twice the effort moved no lowest or median top or energy of reaction by over 0.07 eV (7% of their mean size).", "definitions": "The molecule H–Y splits across one of the film's bonds M–X, to give M–Y and X–H. Here M is Si, X is F, and Y is the molecule's N. Energies over the free gas include the strain of making room in a cell of fixed volume, which a surface would spare, and which can outweigh the bonds' own energies in a dense film or for a large molecule. The molecule reacts alone, inside the film. A second molecule, a surface, a charge or a radical can lower the barrier greatly. Other reactions, as where H goes to an atom that isn't bonded to M, weren't searched, and may be easier or end lower. These products too may lie lower once they have moved further apart. The top is the path's highest saddle, and the barrier counts from the lowest minimum found before it, which is usually the intact molecule near the bond or bound to M. Its way through the film to that minimum isn't included, and may be the slower step. The potential also proposed other forms of the molecule and of the products near the path's two ends, and the ways between those and the path weren't followed. The energy of reaction is that of the products' lowest form found, with the molecule that leaves taken to the gas. Where the film relaxed lower once the gas was taken away, energies count from that. Rates are for one bond, by harmonic transition-state theory, with no tunnelling or back reaction. Only the molecule, M, X and X's own H vibrate, none more softly than 60 cm⁻¹. A prefactor goes with the barrier as given, and so holds the zero-point term. The rate at 1 bar is the rate once there times the chance that a molecule is there, in equilibrium with an ideal gas, and free energies have each gas at 1 bar. The film needn't last at these temperatures.", "search": "The cells have 40 such bonds. The potential searched 40 at random. At the random ones it found a saddle at 39 and no path at 1. Those counts aren't DFT's.", "summary_eV": {"the lowest top over the free gas": {"r²SCAN+rVV10": 0.45, "r²SCAN": 0.69, "rev-vdW-DF2": 0.4, "PBE0-D3(BJ)": 0.54}, "the barrier at the bond with the lowest top": {"r²SCAN+rVV10": 0.68, "r²SCAN": 0.69, "rev-vdW-DF2": 0.53, "PBE0-D3(BJ)": 0.72}, "the lowest energy of reaction": {"r²SCAN+rVV10": 0.7, "r²SCAN": 0.81, "rev-vdW-DF2": 0.64, "PBE0-D3(BJ)": 0.59}, "a typical top over the free gas": {"r²SCAN+rVV10": 0.83, "r²SCAN": 1.06, "rev-vdW-DF2": 0.78, "PBE0-D3(BJ)": 0.9, "note": "It's over 3 bonds."}, "a typical barrier": {"r²SCAN+rVV10": 1.29, "r²SCAN": 1.31, "rev-vdW-DF2": 1.19, "PBE0-D3(BJ)": 1.31, "note": "It's over 3 bonds."}, "a typical energy of reaction": {"r²SCAN+rVV10": 0.78, "r²SCAN": 0.87, "rev-vdW-DF2": 0.7, "PBE0-D3(BJ)": 0.68, "note": "It's over 3 bonds."}}, "methods_agree_on": {"the sign of the lowest energy of reaction": true, "the sign of a typical energy of reaction": true, "the order of the bonds' tops": true, "the order of their energies of reaction": true}, "bonds": [{"cell": 1, "atoms_M_and_X": [12, 44], "chosen_for": "being typical", "outcome": "The path has one saddle. The barrier counts from another minimum of the molecule's, which lies 0.09 eV under the path's start.", "over_the_free_gas_and_the_bare_film_eV": {"before the top": {"r²SCAN+rVV10": -0.41, "r²SCAN": -0.16, "rev-vdW-DF2": -0.32, "PBE0-D3(BJ)": -0.32}, "top": {"r²SCAN+rVV10": 0.84, "r²SCAN": 1.08, "rev-vdW-DF2": 0.78, "PBE0-D3(BJ)": 0.9}, "products": {"r²SCAN+rVV10": 0.78, "r²SCAN": 0.88, "rev-vdW-DF2": 0.71, "PBE0-D3(BJ)": 0.69}}, "barrier_eV": {"r²SCAN+rVV10": 1.24, "r²SCAN": 1.24, "rev-vdW-DF2": 1.1, "PBE0-D3(BJ)": 1.23}, "r²SCAN+rVV10": {"zero-point_energies_to_add_eV": {"before the top": 0.07, "top": 0.01, "products": -0.05}, "top's_imaginary_wavenumber_with_the_rest_of_the_film_held_per_cm": 364, "bare_film": {"M's_neighbours_Å": "F 1.58, O 1.60, O 1.61, O 1.61", "X's_neighbours_Å": "Si 1.58", "distances_Å": {"M–X": 1.58}, "Bader_charges": {"M": 3.28, "X": -0.85}, "gap_at_Γ_eV": {"r²SCAN+rVV10": 6.45, "PBE0-D3(BJ)": 8.47}}, "before the top": {"distances_Å": {"M–X": 1.59, "M–Y": 4.86, "Y–H": 1.02, "X–H": 3.84}, "Bader_charges": {"M": 3.28, "X": -0.85, "Y": -1.2, "H": 0.4}, "Y's_neighbours_Å": "H 1.02, H 1.02, H 1.02", "gap_at_Γ_eV": {"r²SCAN+rVV10": 4.72, "PBE0-D3(BJ)": 6.62}}, "top": {"distances_Å": {"M–X": 2.29, "M–Y": 1.81, "Y–H": 1.15, "X–H": 1.31}, "Bader_charges": {"M": 3.23, "X": -0.8, "Y": -1.53, "H": 0.6}, "gap_at_Γ_eV": {"r²SCAN+rVV10": 5.84, "PBE0-D3(BJ)": 7.93}}, "products": {"distances_Å": {"M–Y": 1.68}, "Bader_charges": {"M": 3.23, "Y": -1.65}, "Y's_neighbours_Å": "H 1.01, H 1.01, Si 1.68", "gap_at_Γ_eV": {"r²SCAN+rVV10": 5.01, "PBE0-D3(BJ)": 6.9}}, "atoms_about_M_at_the_top_Å": "Si(M) 0.00 0.00 0.00; O 1.19 -0.78 0.74; O 0.37 0.64 -1.43; O -0.32 1.30 0.94; N(Y) -1.61 -0.82 0.02; H(H) -1.18 -1.66 -0.64; F(X) -0.03 -1.96 -1.19; H -2.36 -0.29 -0.44; H -1.94 -1.13 0.93; Si 0.63 2.15 -1.94; Si 1.48 -2.34 1.06; O 0.09 -2.97 1.57; O 2.14 -3.30 -0.07; O -3.09 -2.27 -2.26; O -2.61 -4.22 -0.67", "rates": {"25 °C": {"log10_prefactor_per_s": 12.9, "log10_rate_once_there_per_s": -8.1, "log10_rate_at_1_bar_per_s": -9.2, "its_range_over_the_methods": [-13.2, -8.2], "free_energy_of_reaction_eV": 0.76}, "400 °C": {"log10_prefactor_per_s": 12.1, "log10_rate_once_there_per_s": 2.8, "log10_rate_at_1_bar_per_s": -1.2, "its_range_over_the_methods": [-3.0, -0.8], "free_energy_of_reaction_eV": 0.76}, "900 °C": {"log10_prefactor_per_s": 11.9, "log10_rate_once_there_per_s": 6.5, "log10_rate_at_1_bar_per_s": 1.7, "its_range_over_the_methods": [0.6, 1.9], "free_energy_of_reaction_eV": 0.72}}}}, {"cell": 1, "atoms_M_and_X": [33, 38], "chosen_for": "a low top", "outcome": "The path has 2 saddles. With the rest of the film held, the reacting atoms have no unstable vibration at the top, so their softest stands in for it, and any rate is rougher.", "over_the_free_gas_and_the_bare_film_eV": {"before the top": {"r²SCAN+rVV10": -0.23, "r²SCAN": 0.0, "rev-vdW-DF2": -0.14, "PBE0-D3(BJ)": -0.18}, "top": {"r²SCAN+rVV10": 0.45, "r²SCAN": 0.69, "rev-vdW-DF2": 0.4, "PBE0-D3(BJ)": 0.54}, "products": {"r²SCAN+rVV10": 0.7, "r²SCAN": 0.79, "rev-vdW-DF2": 0.62, "PBE0-D3(BJ)": 0.6}}, "barrier_eV": {"r²SCAN+rVV10": 0.68, "r²SCAN": 0.69, "rev-vdW-DF2": 0.53, "PBE0-D3(BJ)": 0.72}, "r²SCAN+rVV10": {"zero-point_energies_to_add_eV": {"before the top": 0.16, "top": 0.04, "products": -0.04}, "each_step's_start,_saddle_and_end_over_the_path's_start,_at_the_search's_settings,_eV": [[0.0, 0.53, 0.49], [0.5, 0.63, 0.2]], "bare_film": {"M's_neighbours_Å": "F 1.58, O 1.60, O 1.61, O 1.62", "X's_neighbours_Å": "Si 1.58", "distances_Å": {"M–X": 1.58}, "Bader_charges": {"M": 3.28, "X": -0.84}, "gap_at_Γ_eV": {"r²SCAN+rVV10": 6.45, "PBE0-D3(BJ)": 8.47}}, "before the top": {"distances_Å": {"M–X": 1.64, "M–Y": 1.96, "Y–H": 1.02, "X–H": 2.46}, "Bader_charges": {"M": 3.27, "X": -0.86, "Y": -1.32, "H": 0.45}, "Y's_neighbours_Å": "H 1.02, H 1.02, H 1.02, Si 1.96", "gap_at_Γ_eV": {"r²SCAN+rVV10": 6.04, "PBE0-D3(BJ)": 8.09}}, "top": {"distances_Å": {"M–X": 2.86, "M–Y": 1.79, "Y–H": 1.18, "X–H": 1.27}, "Bader_charges": {"M": 3.23, "X": -0.81, "Y": -1.55, "H": 0.61}, "other_bonds_changed": {"made": {"Si–F(X)": 1}}, "gap_at_Γ_eV": {"r²SCAN+rVV10": 5.89, "PBE0-D3(BJ)": 7.96}}, "products": {"distances_Å": {"M–Y": 1.69}, "Bader_charges": {"M": 3.23, "Y": -1.63}, "Y's_neighbours_Å": "H 1.01, H 1.01, Si 1.69", "gap_at_Γ_eV": {"r²SCAN+rVV10": 4.92, "PBE0-D3(BJ)": 6.82}}, "atoms_about_M_at_the_top_Å": "Si(M) 0.00 0.00 0.00; O -1.40 0.55 0.55; O 1.29 0.64 0.72; O 0.13 0.21 -1.59; N(Y) -0.03 -1.73 0.43; H(H) 0.37 -1.59 1.52; H -0.98 -2.13 0.42; H 0.57 -2.35 -0.13; F(X) 0.79 -0.99 2.56; Si 1.35 -0.25 -2.55; Si -1.81 1.59 1.73; Si 2.03 0.71 2.19; F 1.17 1.22 3.43; O 3.20 -0.38 2.41; O 2.55 -1.82 4.57", "rates": {"25 °C": {"log10_prefactor_per_s": 14.4, "log10_rate_once_there_per_s": 2.9, "log10_rate_at_1_bar_per_s": -3.4, "its_range_over_the_methods": [-7.5, -2.6], "free_energy_of_reaction_eV": 0.69}, "400 °C": {"log10_prefactor_per_s": 13.3, "log10_rate_once_there_per_s": 8.2, "log10_rate_at_1_bar_per_s": 0.9, "its_range_over_the_methods": [-0.9, 1.2], "free_energy_of_reaction_eV": 0.69}, "900 °C": {"log10_prefactor_per_s": 13.0, "log10_rate_once_there_per_s": 10.1, "log10_rate_at_1_bar_per_s": 2.5, "its_range_over_the_methods": [1.5, 2.7], "free_energy_of_reaction_eV": 0.66}}}}, {"cell": 3, "atoms_M_and_X": [18, 44], "chosen_for": "being typical", "outcome": "The path has one saddle. The barrier counts from another minimum of the molecule's, which lies 0.16 eV under the path's start.", "over_the_free_gas_and_the_bare_film_eV": {"before the top": {"r²SCAN+rVV10": -0.44, "r²SCAN": -0.24, "rev-vdW-DF2": -0.4, "PBE0-D3(BJ)": -0.4}, "top": {"r²SCAN+rVV10": 0.86, "r²SCAN": 1.1, "rev-vdW-DF2": 0.86, "PBE0-D3(BJ)": 0.95}, "products": {"r²SCAN+rVV10": 0.8, "r²SCAN": 0.89, "rev-vdW-DF2": 0.73, "PBE0-D3(BJ)": 0.7}}, "barrier_eV": {"r²SCAN+rVV10": 1.31, "r²SCAN": 1.34, "rev-vdW-DF2": 1.26, "PBE0-D3(BJ)": 1.35}, "r²SCAN+rVV10": {"zero-point_energies_to_add_eV": {"before the top": 0.04, "top": 0.02, "products": -0.05}, "top's_imaginary_wavenumber_with_the_rest_of_the_film_held_per_cm": 389, "bare_film": {"M's_neighbours_Å": "F 1.58, O 1.60, O 1.62, O 1.62", "X's_neighbours_Å": "Si 1.58", "distances_Å": {"M–X": 1.58}, "Bader_charges": {"M": 3.28, "X": -0.84}, "gap_at_Γ_eV": {"r²SCAN+rVV10": 6.39, "PBE0-D3(BJ)": 8.41}}, "before the top": {"distances_Å": {"M–X": 1.58, "M–Y": 4.41, "Y–H": 1.02, "X–H": 3.17}, "Bader_charges": {"M": 3.28, "X": -0.84, "Y": -1.17, "H": 0.4}, "Y's_neighbours_Å": "H 1.02, H 1.02, H 1.02", "gap_at_Γ_eV": {"r²SCAN+rVV10": 4.72, "PBE0-D3(BJ)": 6.64}}, "top": {"distances_Å": {"M–X": 2.27, "M–Y": 1.79, "Y–H": 1.15, "X–H": 1.32}, "Bader_charges": {"M": 3.24, "X": -0.8, "Y": -1.53, "H": 0.6}, "gap_at_Γ_eV": {"r²SCAN+rVV10": 5.86, "PBE0-D3(BJ)": 7.98}}, "products": {"distances_Å": {"M–Y": 1.67}, "Bader_charges": {"M": 3.24, "Y": -1.65}, "Y's_neighbours_Å": "H 1.01, H 1.01, Si 1.67", "gap_at_Γ_eV": {"r²SCAN+rVV10": 4.89, "PBE0-D3(BJ)": 6.78}}, "atoms_about_M_at_the_top_Å": "Si(M) 0.00 0.00 0.00; O 0.08 0.22 1.58; O -0.98 -1.14 -0.61; O -0.67 1.39 -0.60; N(Y) 1.66 0.14 -0.67; H(H) 1.90 -0.90 -0.25; F(X) 1.25 -1.86 0.37; H 2.19 0.92 -0.27; H 1.75 0.20 -1.69; Si -2.22 1.70 -0.90; Si -0.85 -2.54 -1.41; O 0.46 -2.50 -2.34; O -0.83 -3.84 -0.46; O 4.31 -0.99 0.87; O 4.35 0.03 -1.61", "rates": {"25 °C": {"log10_prefactor_per_s": 11.4, "log10_rate_once_there_per_s": -10.7, "log10_rate_at_1_bar_per_s": -10.7, "its_range_over_the_methods": [-13.8, -10.0], "free_energy_of_reaction_eV": 0.77}, "400 °C": {"log10_prefactor_per_s": 10.8, "log10_rate_once_there_per_s": 1.0, "log10_rate_at_1_bar_per_s": -1.6, "its_range_over_the_methods": [-3.3, -1.5], "free_energy_of_reaction_eV": 0.74}, "900 °C": {"log10_prefactor_per_s": 10.5, "log10_rate_once_there_per_s": 4.9, "log10_rate_at_1_bar_per_s": 1.4, "its_range_over_the_methods": [0.4, 1.5], "free_energy_of_reaction_eV": 0.67}}}}, {"cell": 3, "atoms_M_and_X": [24, 38], "chosen_for": "low products", "outcome": "The path has one saddle.", "over_the_free_gas_and_the_bare_film_eV": {"before the top": {"r²SCAN+rVV10": -0.36, "r²SCAN": -0.1, "rev-vdW-DF2": -0.33, "PBE0-D3(BJ)": -0.31}, "top": {"r²SCAN+rVV10": 0.6, "r²SCAN": 0.87, "rev-vdW-DF2": 0.59, "PBE0-D3(BJ)": 0.7}, "products": {"r²SCAN+rVV10": 0.7, "r²SCAN": 0.81, "rev-vdW-DF2": 0.64, "PBE0-D3(BJ)": 0.59}}, "barrier_eV": {"r²SCAN+rVV10": 0.96, "r²SCAN": 0.97, "rev-vdW-DF2": 0.91, "PBE0-D3(BJ)": 1.01}, "r²SCAN+rVV10": {"zero-point_energies_to_add_eV": {"before the top": 0.15, "top": 0.06, "products": -0.04}, "top's_imaginary_wavenumber_with_the_rest_of_the_film_held_per_cm": 222, "bare_film": {"M's_neighbours_Å": "F 1.58, O 1.61, O 1.61, O 1.61", "X's_neighbours_Å": "Si 1.58", "distances_Å": {"M–X": 1.58}, "Bader_charges": {"M": 3.28, "X": -0.84}, "gap_at_Γ_eV": {"r²SCAN+rVV10": 6.39, "PBE0-D3(BJ)": 8.41}}, "before the top": {"distances_Å": {"M–X": 1.68, "M–Y": 1.9, "Y–H": 1.02, "X–H": 2.24}, "Bader_charges": {"M": 3.26, "X": -0.87, "Y": -1.41, "H": 0.48}, "Y's_neighbours_Å": "H 1.02, H 1.02, H 1.03, Si 1.90", "gap_at_Γ_eV": {"r²SCAN+rVV10": 5.88, "PBE0-D3(BJ)": 7.91}}, "top": {"distances_Å": {"M–X": 2.4, "M–Y": 1.8, "Y–H": 1.09, "X–H": 1.45}, "Bader_charges": {"M": 3.23, "X": -0.82, "Y": -1.54, "H": 0.6}, "gap_at_Γ_eV": {"r²SCAN+rVV10": 5.71, "PBE0-D3(BJ)": 7.9}}, "products": {"distances_Å": {"M–Y": 1.68}, "Bader_charges": {"M": 3.23, "Y": -1.66}, "Y's_neighbours_Å": "H 1.01, H 1.01, Si 1.68", "gap_at_Γ_eV": {"r²SCAN+rVV10": 5.0, "PBE0-D3(BJ)": 6.88}}, "atoms_about_M_at_the_top_Å": "Si(M) 0.00 0.00 0.00; O -1.19 -0.71 0.81; O 0.11 1.61 0.11; O -0.44 -0.34 -1.53; N(Y) 1.70 -0.60 0.04; H(H) 1.83 -0.40 1.11; H 2.29 0.01 -0.54; F(X) 0.98 0.07 2.19; H 1.90 -1.57 -0.19; Si -1.91 -0.05 -2.17; Si -0.68 2.71 1.01; O -0.01 2.83 2.46; O -1.73 -0.23 3.38; F 1.55 -2.07 3.56; O 2.65 2.16 2.81; O 4.07 -0.03 2.28; Si 3.52 0.95 3.43; O 0.29 -0.17 5.04; Si 1.62 -1.01 4.73; O 2.80 0.07 4.55", "rates": {"25 °C": {"log10_prefactor_per_s": 14.2, "log10_rate_once_there_per_s": -2.0, "log10_rate_at_1_bar_per_s": -6.3, "its_range_over_the_methods": [-10.7, -6.0], "free_energy_of_reaction_eV": 0.69}, "400 °C": {"log10_prefactor_per_s": 13.6, "log10_rate_once_there_per_s": 6.4, "log10_rate_at_1_bar_per_s": -0.3, "its_range_over_the_methods": [-2.2, -0.1], "free_energy_of_reaction_eV": 0.69}, "900 °C": {"log10_prefactor_per_s": 13.4, "log10_rate_once_there_per_s": 9.2, "log10_rate_at_1_bar_per_s": 2.0, "its_range_over_the_methods": [0.9, 2.1], "free_energy_of_reaction_eV": 0.66}}}}, {"cell": 4, "atoms_M_and_X": [21, 40], "chosen_for": "being typical", "outcome": "The path has one saddle.", "over_the_free_gas_and_the_bare_film_eV": {"before the top": {"r²SCAN+rVV10": -0.55, "r²SCAN": -0.34, "rev-vdW-DF2": -0.52, "PBE0-D3(BJ)": -0.51}, "top": {"r²SCAN+rVV10": 0.78, "r²SCAN": 1.0, "rev-vdW-DF2": 0.71, "PBE0-D3(BJ)": 0.84}, "products": {"r²SCAN+rVV10": 0.77, "r²SCAN": 0.85, "rev-vdW-DF2": 0.66, "PBE0-D3(BJ)": 0.66}}, "barrier_eV": {"r²SCAN+rVV10": 1.33, "r²SCAN": 1.34, "rev-vdW-DF2": 1.23, "PBE0-D3(BJ)": 1.35}, "r²SCAN+rVV10": {"zero-point_energies_to_add_eV": {"before the top": 0.13, "top": 0.02, "products": -0.05}, "top's_imaginary_wavenumber_with_the_rest_of_the_film_held_per_cm": 351, "bare_film": {"M's_neighbours_Å": "F 1.58, O 1.61, O 1.61, O 1.61", "X's_neighbours_Å": "Si 1.58", "distances_Å": {"M–X": 1.58}, "Bader_charges": {"M": 3.28, "X": -0.84}, "gap_at_Γ_eV": {"r²SCAN+rVV10": 6.45, "PBE0-D3(BJ)": 8.46}}, "before the top": {"distances_Å": {"M–X": 1.62, "M–Y": 2.06, "Y–H": 1.02, "X–H": 2.55}, "Bader_charges": {"M": 3.28, "X": -0.86, "Y": -1.29, "H": 0.46}, "Y's_neighbours_Å": "H 1.02, H 1.02, H 1.02, Si 2.06", "gap_at_Γ_eV": {"r²SCAN+rVV10": 6.07, "PBE0-D3(BJ)": 8.09}}, "top": {"distances_Å": {"M–X": 2.25, "M–Y": 1.82, "Y–H": 1.14, "X–H": 1.34}, "Bader_charges": {"M": 3.23, "X": -0.81, "Y": -1.52, "H": 0.6}, "gap_at_Γ_eV": {"r²SCAN+rVV10": 5.82, "PBE0-D3(BJ)": 7.92}}, "products": {"distances_Å": {"M–Y": 1.68}, "Bader_charges": {"M": 3.24, "Y": -1.66}, "Y's_neighbours_Å": "H 1.01, H 1.01, Si 1.68", "gap_at_Γ_eV": {"r²SCAN+rVV10": 4.88, "PBE0-D3(BJ)": 6.78}}, "atoms_about_M_at_the_top_Å": "Si(M) 0.00 0.00 0.00; O 0.52 -0.15 -1.52; O 0.97 0.61 1.14; O -1.19 1.14 -0.13; N(Y) -1.00 -1.42 0.54; H(H) -0.06 -2.06 0.54; F(X) 1.24 -1.86 0.31; H -1.72 -1.71 -0.13; H -1.43 -1.33 1.47; O 3.17 -0.57 -1.49; O 3.44 -0.33 1.59", "rates": {"25 °C": {"log10_prefactor_per_s": 14.3, "log10_rate_once_there_per_s": -8.2, "log10_rate_at_1_bar_per_s": -8.5, "its_range_over_the_methods": [-11.9, -7.1], "free_energy_of_reaction_eV": 0.73}, "400 °C": {"log10_prefactor_per_s": 13.4, "log10_rate_once_there_per_s": 3.4, "log10_rate_at_1_bar_per_s": -0.8, "its_range_over_the_methods": [-2.4, -0.3], "free_energy_of_reaction_eV": 0.71}, "900 °C": {"log10_prefactor_per_s": 13.1, "log10_rate_once_there_per_s": 7.4, "log10_rate_at_1_bar_per_s": 1.9, "its_range_over_the_methods": [1.0, 2.2], "free_energy_of_reaction_eV": 0.65}}}}, {"cell": 5, "atoms_M_and_X": [33, 42], "chosen_for": "a low top", "outcome": "The path has 2 saddles. With the rest of the film held, the reacting atoms have no unstable vibration at the top, so their softest stands in for it, and any rate is rougher.", "over_the_free_gas_and_the_bare_film_eV": {"before the top": {"r²SCAN+rVV10": -0.53, "r²SCAN": -0.31, "rev-vdW-DF2": -0.45, "PBE0-D3(BJ)": -0.46}, "top": {"r²SCAN+rVV10": 0.46, "r²SCAN": 0.69, "rev-vdW-DF2": 0.41, "PBE0-D3(BJ)": 0.56}, "products": {"r²SCAN+rVV10": 0.74, "r²SCAN": 0.82, "rev-vdW-DF2": 0.66, "PBE0-D3(BJ)": 0.64}}, "barrier_eV": {"r²SCAN+rVV10": 0.99, "r²SCAN": 1.0, "rev-vdW-DF2": 0.86, "PBE0-D3(BJ)": 1.02}, "r²SCAN+rVV10": {"zero-point_energies_to_add_eV": {"before the top": 0.15, "top": 0.03, "products": -0.05}, "each_step's_start,_saddle_and_end_over_the_path's_start,_at_the_search's_settings,_eV": [[0.0, 0.86, 0.8], [0.8, 0.97, 0.73]], "bare_film": {"M's_neighbours_Å": "F 1.58, O 1.60, O 1.61, O 1.62", "X's_neighbours_Å": "Si 1.58", "distances_Å": {"M–X": 1.58}, "Bader_charges": {"M": 3.28, "X": -0.84}, "gap_at_Γ_eV": {"r²SCAN+rVV10": 6.46, "PBE0-D3(BJ)": 8.45}}, "before the top": {"distances_Å": {"M–X": 1.62, "M–Y": 2.02, "Y–H": 1.02, "X–H": 2.64}, "Bader_charges": {"M": 3.27, "X": -0.86, "Y": -1.32, "H": 0.46}, "Y's_neighbours_Å": "H 1.02, H 1.02, H 1.02, Si 2.02", "gap_at_Γ_eV": {"r²SCAN+rVV10": 6.03, "PBE0-D3(BJ)": 8.04}}, "top": {"distances_Å": {"M–X": 2.85, "M–Y": 1.77, "Y–H": 1.24, "X–H": 1.19}, "Bader_charges": {"M": 3.23, "X": -0.8, "Y": -1.54, "H": 0.62}, "other_bonds_changed": {"made": {"Si–F(X)": 1}}, "gap_at_Γ_eV": {"r²SCAN+rVV10": 6.2, "PBE0-D3(BJ)": 8.22}}, "products": {"distances_Å": {"M–Y": 1.68}, "Bader_charges": {"M": 3.23, "Y": -1.65}, "Y's_neighbours_Å": "H 1.01, H 1.01, Si 1.68", "gap_at_Γ_eV": {"r²SCAN+rVV10": 5.03, "PBE0-D3(BJ)": 6.89}}, "atoms_about_M_at_the_top_Å": "Si(M) 0.00 0.00 0.00; O -1.28 -0.73 0.62; O 0.97 -1.05 -0.74; O -0.30 1.21 -1.02; N(Y) 0.79 0.77 1.39; H(H) -0.27 1.20 1.89; H 1.23 0.14 2.06; H 1.44 1.52 1.18; F(X) -1.44 1.34 2.07; Si 2.28 -0.77 -1.65; Si -2.24 -0.65 1.96; F -1.45 -0.72 3.34; O -3.62 0.19 1.85", "rates": {"25 °C": {"log10_prefactor_per_s": 14.5, "log10_rate_once_there_per_s": -2.3, "log10_rate_at_1_bar_per_s": -3.4, "its_range_over_the_methods": [-7.2, -2.5], "free_energy_of_reaction_eV": 0.72}, "400 °C": {"log10_prefactor_per_s": 13.3, "log10_rate_once_there_per_s": 5.9, "log10_rate_at_1_bar_per_s": 0.9, "its_range_over_the_methods": [-0.8, 1.3], "free_energy_of_reaction_eV": 0.72}, "900 °C": {"log10_prefactor_per_s": 12.9, "log10_rate_once_there_per_s": 8.7, "log10_rate_at_1_bar_per_s": 2.6, "its_range_over_the_methods": [1.6, 2.8], "free_energy_of_reaction_eV": 0.69}}}}], "run_times": ["r²SCAN+rVV10 relaxation of the film alone, in VASP, 5 runs (112 atoms): 262 to 528 s each on 16 vCPUs (AMD EPYC).", "a search for the reaction's paths with the learned potential PET-MAD and D3(BJ), 5 runs (116 atoms): 1,265 to 4,466 s each on 8 vCPUs (AMD EPYC).", "r²SCAN+rVV10 search for the saddle and its two sides, in VASP, with the learned potential PET-MAD choosing the steps, 6 runs (116 atoms): 1,924 to 4,299 s each on 16 vCPUs (AMD EPYC, Intel Xeon).", "r²SCAN+rVV10 relaxation of the products, in VASP, with the learned potential PET-MAD choosing the steps, 12 runs (114 atoms): 193 to 619 s each on 16 vCPUs (AMD EPYC, Intel Xeon).", "single points in r²SCAN+rVV10, then rev-vdW-DF2, then r²SCAN, then PBE0-D3(BJ), in VASP, 24 runs (2 to 116 atoms): 165 to 2,261 s each on 16 vCPUs (AMD EPYC, Intel Xeon).", "r²SCAN+rVV10 vibrations of the reacting atoms, by finite differences, in VASP, 24 runs (112 to 116 atoms): 546 to 3,455 s each on 16 vCPUs (AMD EPYC, Intel Xeon).", "r²SCAN+rVV10 single points with no spin, opposed spins and as a triplet, in VASP, 12 runs (114 to 116 atoms): 461 to 2,744 s each on 16 vCPUs (AMD EPYC, Intel Xeon).", "r²SCAN+rVV10 relaxation of the film once the gas is taken out, in VASP, with the learned potential PET-MAD choosing the steps, 6 runs (112 atoms): 336 to 503 s each on 16 vCPUs (AMD EPYC, Intel Xeon).", "r²SCAN+rVV10 relaxation and vibrations of the free gas, in VASP, 2 runs (2 to 4 atoms): 341 to 650 s each on 16 vCPUs (Intel Xeon)."]}